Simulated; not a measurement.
{"formula": "Ti2TaMo3", "space_group": "Cmmm", "property": "plasma frequency and Fermi velocity", "method": {"name": "r²SCAN", "program": "The DFT code and BoltzTraP2 26.3.1", "known_error": "In our tests on 28 metals, its plasma frequencies missed the measured ones by 13% in the median and were mostly too high, most of all in the magnets Fe and FeSn, at 1.7 and 2.6 times the measured."}, "notes": ["BoltzTraP2 interpolated the bands from 2356 irreducible k-points. The sums over the Fermi surface are at 300 K, without spin–orbit coupling. The plasma frequency is Drude's, unscreened. All electrons are taken to have one mean free path λ, which isn't calculated. Correlations that make electrons heavier are left out."], "structure": {"cell": {"a": 4.509, "b": 13.409, "c": 3.185}, "sites": [["Ti", "4i", 0, 0.3316, 0], ["Ta", "2a", 0, 0, 0], ["Mo", "2c", 0.5, 0, 0.5], ["Mo", "4j", 0, 0.168, 0.5]], "relaxed_in": "r²SCAN", "starting_structure": "a calculated one from the Alexandria database"}, "values": {"plasma_frequency_eV": 6.93, "rms_fermi_velocity_1e5_m_per_s": 4.42, "resistivity_times_mean_free_path_1e-16_ohm_m2": 5.11, "lowest_plasma_frequency_eV": 6.41, "highest_plasma_frequency_eV": 7.75, "resistivity_times_mean_free_path_along_best_axis_1e-16_ohm_m2": 4.11, "resistivity_times_mean_free_path_along_worst_axis_1e-16_ohm_m2": 5.89}, "ground_state": {"method": "r²SCAN", "program": "dft", "energy_above_hull_meV_per_atom": 85, "magnetic_order": "none"}, "notes_on_the_results": {"notes": ["The plasma frequency is 7.75 eV along c, 6.56 along b and 6.41 along a, with a root mean square of 6.93. On their own k-mesh, these sums have 1.51 states per eV and atom at the Fermi level.", "The resistivity times λ is 4.11 × 10⁻¹⁶ Ω m² along c, 5.75 along a and 5.89 along b, with a harmonic mean of 5.11."]}, "run_times": {"this_property": ["r²SCAN single point with band energies, 4 runs (6 atoms, 432 k-points): from 19 s (bands at 140 k-points) to 27 s (bands at 320 k-points) on 4 vCPUs (AMD EPYC), summing to 96 s.", "r²SCAN single point with band energies, 4 runs (6 atoms, 432 k-points): from 6 s (bands at 342 k-points) to 13 s (bands at 1,178 k-points) on 16 vCPUs (AMD EPYC), summing to 44 s.", "BoltzTraP2, band interpolation and Boltzmann transport, 4 runs (6 atoms, 8 bands): from 8 s (140 irreducible k-points) to 45 s (2,356 irreducible k-points) on 4 vCPUs (AMD EPYC), summing to 74 s.", "Together these used 23 vCPU-minutes."]}}